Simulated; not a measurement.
{"series": "infrared bands: dissociative adsorption, as the face changes (reaction: PH₃(g) → PH₂* + H*; crystal: Si; cover of the other sites: none)", "what_changes": "the face", "about": "These values are gathered from the members' own records, and the series may have further members that aren't given here. A pair of members is compared in the methods that have both. The methods disagree on it if two put it in opposite orders, each by more than any stated margin, and it's otherwise too close to tell if one is within that margin. Signs are counted likewise. A percentage is null where the mean size is within the margin. Agreement between methods doesn't show that they're right.", "quantities": [{"quantity": "the harmonic wavenumber of the mean M–H stretch of MH₂, after the step, in cm⁻¹", "methods_and_checks": ["Plane-wave PAW DFT on slabs in VASP 6.6.1, with each method's force constants at its own minimum, for the atoms around the named group alone. In the quantity's name, M stands for an added group's central atom, A for one of the face's own atoms other than C, N, O or a chalcogen, and Hal for a halogen. A mean is over r²SCAN+rVV10's modes of that motion, by our code's assignment, whatever their phase or intensity, so neither it nor a highest mode need be where a member's band peaks. The other methods' modes are matched to those. Anharmonicity, which these values lack, lowers a stretch of H by about 4%, or more if it's hydrogen-bonded. Against 31 measured bands of groups on semiconductors, r²SCAN+rVV10's wavenumbers (with anharmonicity for stretches of H, and otherwise harmonic) are a median 0.6% off, or 12 cm⁻¹, with 12 too high. 30 are within 6%, and the worst is 7% off. Of 23 differences of 20 cm⁻¹ or more between like bands, 23 have the right sign, and their median error is 30%. That passed our marks, which were a median of 2.5%, nine in ten within 6%, four signs in five, and differences to 50%."], "members": [{"member": "(001)-2×1, at the two atoms of one dimer (bare Si and bare Si)", "note": "Here it's the mean P–H stretch of PH₂ on Si.", "r²SCAN+rVV10": 2346.0, "rev-vdW-DF2": 2252.0, "PBEsol": 2264.0}, {"member": "(111)-2×2 with adatoms, at an adatom and the nearest rest atom (bare Si and bare Si)", "note": "Here it's the mean P–H stretch of PH₂ on Si.", "r²SCAN+rVV10": 2355.0, "rev-vdW-DF2": 2263.0, "PBEsol": 2279.0}], "agreement": {"margin": 10.0, "all methods": {"on_each_member's_sign": {"agree": 2, "disagree": 0}, "on_each_pair's_order": {"agree": 0, "disagree": 0, "too_close_to_tell": 1}}, "rev-vdW-DF2 against r²SCAN+rVV10": {"on_each_member's_sign": {"agree": 2, "disagree": 0}, "on_each_pair's_order": {"agree": 0, "disagree": 0, "too_close_to_tell": 1}, "mean_difference": -93.0, "mean_absolute_difference_as_percent_of_the_mean_size": 4.0, "mean_absolute_difference_in_changes_between_members_as_percent_of_their_mean_size": null}, "PBEsol against r²SCAN+rVV10": {"on_each_member's_sign": {"agree": 2, "disagree": 0}, "on_each_pair's_order": {"agree": 0, "disagree": 0, "too_close_to_tell": 1}, "mean_difference": -79.0, "mean_absolute_difference_as_percent_of_the_mean_size": 3.4, "mean_absolute_difference_in_changes_between_members_as_percent_of_their_mean_size": null}}}, {"quantity": "the harmonic wavenumber of the mean A–H stretch of AH, after the step, in cm⁻¹", "methods_and_checks": ["Plane-wave PAW DFT on slabs in VASP 6.6.1, with each method's force constants at its own minimum, for the atoms around the named group alone. In the quantity's name, M stands for an added group's central atom, A for one of the face's own atoms other than C, N, O or a chalcogen, and Hal for a halogen. A mean is over r²SCAN+rVV10's modes of that motion, by our code's assignment, whatever their phase or intensity, so neither it nor a highest mode need be where a member's band peaks. The other methods' modes are matched to those. Anharmonicity, which these values lack, lowers a stretch of H by about 4%, or more if it's hydrogen-bonded. Against 31 measured bands of groups on semiconductors, r²SCAN+rVV10's wavenumbers (with anharmonicity for stretches of H, and otherwise harmonic) are a median 0.6% off, or 12 cm⁻¹, with 12 too high. 30 are within 6%, and the worst is 7% off. Of 23 differences of 20 cm⁻¹ or more between like bands, 23 have the right sign, and their median error is 30%. That passed our marks, which were a median of 2.5%, nine in ten within 6%, four signs in five, and differences to 50%."], "members": [{"member": "(001)-2×1, at the two atoms of one dimer (bare Si and bare Si)", "note": "Here it's the mean Si–H stretch of SiH on three Si.", "r²SCAN+rVV10": 2164.0, "rev-vdW-DF2": 2086.0, "PBEsol": 2100.0}, {"member": "(111)-2×2 with adatoms, at an adatom and the nearest rest atom (bare Si and bare Si)", "note": "Here it's the mean Si–H stretch of SiH on four Si.", "r²SCAN+rVV10": 2127.0, "rev-vdW-DF2": 2049.0, "PBEsol": 2061.0}], "agreement": {"margin": 10.0, "all methods": {"on_each_member's_sign": {"agree": 2, "disagree": 0}, "on_each_pair's_order": {"agree": 1, "disagree": 0}}, "rev-vdW-DF2 against r²SCAN+rVV10": {"on_each_member's_sign": {"agree": 2, "disagree": 0}, "on_each_pair's_order": {"agree": 1, "disagree": 0}, "mean_difference": -78.0, "mean_absolute_difference_as_percent_of_the_mean_size": 3.6, "mean_absolute_difference_in_changes_between_members_as_percent_of_their_mean_size": 0.0}, "PBEsol against r²SCAN+rVV10": {"on_each_member's_sign": {"agree": 2, "disagree": 0}, "on_each_pair's_order": {"agree": 1, "disagree": 0}, "mean_difference": -65.0, "mean_absolute_difference_as_percent_of_the_mean_size": 3.0, "mean_absolute_difference_in_changes_between_members_as_percent_of_their_mean_size": 5.4}}}, {"quantity": "the harmonic wavenumber of the mean scissor of MH₂, after the step, in cm⁻¹", "methods_and_checks": ["Plane-wave PAW DFT on slabs in VASP 6.6.1, with each method's force constants at its own minimum, for the atoms around the named group alone. In the quantity's name, M stands for an added group's central atom, A for one of the face's own atoms other than C, N, O or a chalcogen, and Hal for a halogen. A mean is over r²SCAN+rVV10's modes of that motion, by our code's assignment, whatever their phase or intensity, so neither it nor a highest mode need be where a member's band peaks. The other methods' modes are matched to those. Anharmonicity, which these values lack, lowers a stretch of H by about 4%, or more if it's hydrogen-bonded. Against 31 measured bands of groups on semiconductors, r²SCAN+rVV10's wavenumbers (with anharmonicity for stretches of H, and otherwise harmonic) are a median 0.6% off, or 12 cm⁻¹, with 12 too high. 30 are within 6%, and the worst is 7% off. Of 23 differences of 20 cm⁻¹ or more between like bands, 23 have the right sign, and their median error is 30%. That passed our marks, which were a median of 2.5%, nine in ten within 6%, four signs in five, and differences to 50%."], "members": [{"member": "(001)-2×1, at the two atoms of one dimer (bare Si and bare Si)", "note": "Here it's the mean scissor of PH₂ on Si.", "r²SCAN+rVV10": 1075.0, "rev-vdW-DF2": 1044.0, "PBEsol": 1023.0}, {"member": "(111)-2×2 with adatoms, at an adatom and the nearest rest atom (bare Si and bare Si)", "note": "Here it's the mean scissor of PH₂ on Si.", "r²SCAN+rVV10": 1069.0, "rev-vdW-DF2": 1039.0, "PBEsol": 1015.0}], "agreement": {"margin": 10.0, "all methods": {"on_each_member's_sign": {"agree": 2, "disagree": 0}, "on_each_pair's_order": {"agree": 0, "disagree": 0, "too_close_to_tell": 1}}, "rev-vdW-DF2 against r²SCAN+rVV10": {"on_each_member's_sign": {"agree": 2, "disagree": 0}, "on_each_pair's_order": {"agree": 0, "disagree": 0, "too_close_to_tell": 1}, "mean_difference": -30.5, "mean_absolute_difference_as_percent_of_the_mean_size": 2.8, "mean_absolute_difference_in_changes_between_members_as_percent_of_their_mean_size": null}, "PBEsol against r²SCAN+rVV10": {"on_each_member's_sign": {"agree": 2, "disagree": 0}, "on_each_pair's_order": {"agree": 0, "disagree": 0, "too_close_to_tell": 1}, "mean_difference": -53.0, "mean_absolute_difference_as_percent_of_the_mean_size": 4.9, "mean_absolute_difference_in_changes_between_members_as_percent_of_their_mean_size": null}}}, {"quantity": "the harmonic wavenumber of the highest heavy-atom stretch of MH₂, after the step, in cm⁻¹", "methods_and_checks": ["Plane-wave PAW DFT on slabs in VASP 6.6.1, with each method's force constants at its own minimum, for the atoms around the named group alone. In the quantity's name, M stands for an added group's central atom, A for one of the face's own atoms other than C, N, O or a chalcogen, and Hal for a halogen. A mean is over r²SCAN+rVV10's modes of that motion, by our code's assignment, whatever their phase or intensity, so neither it nor a highest mode need be where a member's band peaks. The other methods' modes are matched to those. Anharmonicity, which these values lack, lowers a stretch of H by about 4%, or more if it's hydrogen-bonded. Against 31 measured bands of groups on semiconductors, r²SCAN+rVV10's wavenumbers (with anharmonicity for stretches of H, and otherwise harmonic) are a median 0.6% off, or 12 cm⁻¹, with 12 too high. 30 are within 6%, and the worst is 7% off. Of 23 differences of 20 cm⁻¹ or more between like bands, 23 have the right sign, and their median error is 30%. That passed our marks, which were a median of 2.5%, nine in ten within 6%, four signs in five, and differences to 50%."], "members": [{"member": "(001)-2×1, at the two atoms of one dimer (bare Si and bare Si)", "note": "Here it's the highest heavy-atom stretch of PH₂ on Si.", "r²SCAN+rVV10": 465.0, "rev-vdW-DF2": 447.0, "PBEsol": 454.0}, {"member": "(111)-2×2 with adatoms, at an adatom and the nearest rest atom (bare Si and bare Si)", "note": "Here it's the highest heavy-atom stretch of PH₂ on Si.", "r²SCAN+rVV10": 461.0, "rev-vdW-DF2": 442.0, "PBEsol": 453.0}], "agreement": {"margin": 10.0, "all methods": {"on_each_member's_sign": {"agree": 2, "disagree": 0}, "on_each_pair's_order": {"agree": 0, "disagree": 0, "too_close_to_tell": 1}}, "rev-vdW-DF2 against r²SCAN+rVV10": {"on_each_member's_sign": {"agree": 2, "disagree": 0}, "on_each_pair's_order": {"agree": 0, "disagree": 0, "too_close_to_tell": 1}, "mean_difference": -18.5, "mean_absolute_difference_as_percent_of_the_mean_size": 4.0, "mean_absolute_difference_in_changes_between_members_as_percent_of_their_mean_size": null}, "PBEsol against r²SCAN+rVV10": {"on_each_member's_sign": {"agree": 2, "disagree": 0}, "on_each_pair's_order": {"agree": 0, "disagree": 0, "too_close_to_tell": 1}, "mean_difference": -9.5, "mean_absolute_difference_as_percent_of_the_mean_size": 2.1, "mean_absolute_difference_in_changes_between_members_as_percent_of_their_mean_size": null}}}]}